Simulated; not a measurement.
{"material": "amorphous Ta₀.₉Ge₀.₁O₂.₄₅ on Si", "family": "amorphous insulators on silicon, germanium and other cubic channels", "design": {"channel": "Si", "host": "Ta", "guest": "Ge", "share": 0.1, "nitrogen": 0}, "what": "one periodic stack of amorphous Ta₀.₉Ge₀.₁O₂.₄₅ and Si(001), with two interfaces", "formula": "Ta28Ge3O92Si88", "method": "A stack is periodic, with two abrupt interfaces on Si(001), and has no native oxide, interlayer, hydrogen or fixed charge. The insulator has just enough extra anions to take the electrons of the faces' cut bonds. The insulator was melted and quenched between the faces by the learned potential PET-MAD, with every mass set to 25 u, under restraints that keep the channel whole, its back bonds free of anions, the anions apart and the film unpolarised. Then r²SCAN relaxed it for up to about eight steps at one k-point, with the channel's inner planes held, and lined up the two sides by the potentials at their atoms. The insulator's edges are medians over 6 cells of the glass alone, which PET-MAD quenched and r²SCAN relaxed. They are from PBE0 with 1/ε∞ of exact exchange, in one snapshot of PET-MAD's zero-point and 300 K vibrations. The channel's edges are HSE06's at r²SCAN's lattice, with the valence edge raised as spin–orbit coupling raises r²SCAN's. The code is our DFT code, but for the channel's lattice and spin–orbit shift and the glass's ε∞, which are VASP's.", "check_against_measurements": {"summary": "This method failed its check, against internal photoemission from one group on 12 channels and photoemission from seven groups on silicon. Between channels, a change in the insulator's conduction edge over the channel's valence edge was 0.68 eV off (root mean square), where 0.5 was allowed and predicting no change gives 0.70. A change of insulator was 0.69 eV off for electrons, against 0.64, and 0.87 for holes, against 0.92. Without silica, both were about twice as far off as predicting no change. Against internal photoemission, the conduction edges of insulators other than silica lay 0.5 eV too low on silicon, on average, and 0.5 eV too high on germanium. Barriers for holes were 0.7 eV too high on average, and Al₂O₃'s and HfO₂'s on silicon 0.9 to 2.3 eV too high. Nine of the alloy channels weren't compared, SiGe among them. The channel's gap, which the barrier for electrons subtracts, is unchecked, as are the density, the permittivity and the bonds.", "properties": {}}, "caveats": ["The potential feels no long-range field, and it sets where the ions near the interface end up, and so the interface's dipole. Melting eight pairs again in r²SCAN moved their mean barriers by up to 0.7 eV, and the standard errors leave that out.", "A stack has a gap if r²SCAN gives it over 0.3 eV at its one k-point. The others are averaged in, and the mean is unsound if they are the majority.", "By our own rule, a cell is partly crystallised if its cations' strongest Bragg peak is over half a perfect crystal's. Glassy ones have 0.15 to 0.4 of it, and some lie between.", "The hybrid's gaps of these glasses can miss those of real films by about 2 eV either way. Silica's is 9.9 eV against a measured 8.9 (Afanas'ev and Stesmans, 2000)."], "against_photoemission": "This very pair wasn't compared. In the check's Ta₂O₅ on Si, the barrier for holes is 0.53 eV above one group's measured value. This design may miss by another amount.", "this_stack": {"electron_barrier_ev": 1.032, "hole_barrier_ev": 3.621, "r2scan_gap_at_one_k_point_ev": 1.243}, "mean_of_all_stacks": {"electron_barrier_ev": null, "hole_barrier_ev": null, "percent_with_a_gap": 10.0}, "partly_crystallised": false, "strongest_bragg_peak_of_the_cations": 0.252, "mean_atom_of_the_channel_faces": {"bonds_to_insulator_anions": 2.0, "bonds_to_insulator_cations": 0.0, "bonds_along_the_face": 0.0, "share_with_under_four_bonds": 0.0}, "largest_force_left_ev_angstrom": 0.101, "quench_ps": 14.1, "structure_from_learned_potential": {"lattice_angstrom": [[10.88, 0.0, 0.0], [0.0, 10.88, 0.0], [0.0, 0.0, 32.708]], "sites_fractional": [["Si", 0.9549, 0.9768, 0.4206], ["Si", 0.2786, 0.2671, 0.4173], ["Si", 0.024, 0.5256, 0.4137], ["Si", 0.2254, 0.7346, 0.4146], ["Si", 0.5414, 0.0279, 0.4169], ["Si", 0.7184, 0.2654, 0.4187], ["Si", 0.4666, 0.4888, 0.4072], ["Si", 0.775, 0.7452, 0.4148], ["Si", 0.126, 0.3693, 0.3771], ["Si", 0.3809, 0.1196, 0.3769], ["Si", 0.115, 0.8841, 0.378], ["Si", 0.3626, 0.6342, 0.3699], ["Si", 0.6185, 0.3841, 0.3705], ["Si", 0.8639, 0.1347, 0.3796], ["Si", 0.6326, 0.8707, 0.3766], ["Si", 0.8859, 0.6252, 0.3695], ["Si", 0.9973, 0.2471, 0.3353], ["Si", 0.2488, 0.0, 0.3352], ["Si", 0.0059, 0.7572, 0.3314], ["Si", 0.2446, 0.4957, 0.3319], ["Si", 0.4974, 0.2479, 0.3322], ["Si", 0.7511, 0.0024, 0.3341], ["Si", 0.502, 0.7544, 0.3331], ["Si", 0.7523, 0.5026, 0.3314], ["Si", 0.125, 0.125, 0.2911], ["Si", 0.375, 0.375, 0.2911], ["Si", 0.125, 0.625, 0.2911], ["Si", 0.375, 0.875, 0.2911], ["Si", 0.625, 0.125, 0.2911], ["Si", 0.875, 0.375, 0.2911], ["Si", 0.625, 0.625, 0.2911], ["Si", 0.875, 0.875, 0.2911], ["Si", 0.0, 0.0, 0.2495], ["Si", 0.25, 0.25, 0.2495], ["Si", 0.0, 0.5, 0.2495], ["Si", 0.25, 0.75, 0.2495], ["Si", 0.5, 0.0, 0.2495], ["Si", 0.75, 0.25, 0.2495], ["Si", 0.5, 0.5, 0.2495], ["Si", 0.75, 0.75, 0.2495], ["Si", 0.125, 0.375, 0.2079], ["Si", 0.375, 0.125, 0.2079], ["Si", 0.125, 0.875, 0.2079], ["Si", 0.375, 0.625, 0.2079], ["Si", 0.625, 0.375, 0.2079], ["Si", 0.875, 0.125, 0.2079], ["Si", 0.625, 0.875, 0.2079], ["Si", 0.875, 0.625, 0.2079], ["Si", 0.0, 0.25, 0.1663], ["Si", 0.25, 0.0, 0.1663], ["Si", 0.0, 0.75, 0.1663], ["Si", 0.25, 0.5, 0.1663], ["Si", 0.5, 0.25, 0.1663], ["Si", 0.75, 0.0, 0.1663], ["Si", 0.5, 0.75, 0.1663], ["Si", 0.75, 0.5, 0.1663], ["Si", 0.125, 0.125, 0.1247], ["Si", 0.375, 0.375, 0.1247], ["Si", 0.125, 0.625, 0.1247], ["Si", 0.375, 0.875, 0.1247], ["Si", 0.625, 0.125, 0.1247], ["Si", 0.875, 0.375, 0.1247], ["Si", 0.625, 0.625, 0.1247], ["Si", 0.875, 0.875, 0.1247], ["Si", 0.9976, 0.0014, 0.0827], ["Si", 0.2476, 0.2533, 0.0832], ["Si", 0.9972, 0.4987, 0.0822], ["Si", 0.252, 0.7481, 0.0857], ["Si", 0.505, 0.9946, 0.0837], ["Si", 0.7509, 0.2511, 0.0821], ["Si", 0.5007, 0.4992, 0.0818], ["Si", 0.7501, 0.7475, 0.081], ["Si", 0.1201, 0.371, 0.04], ["Si", 0.3826, 0.1302, 0.0462], ["Si", 0.1272, 0.8715, 0.0456], ["Si", 0.3701, 0.6245, 0.0427], ["Si", 0.6282, 0.3782, 0.039], ["Si", 0.8728, 0.1225, 0.0394], ["Si", 0.6226, 0.8676, 0.0385], ["Si", 0.8694, 0.6182, 0.0386], ["Si", 0.9746, 0.2684, 0.9973], ["Si", 0.2738, 0.9867, 0.0101], ["Si", 0.0238, 0.727, 0.0046], ["Si", 0.2268, 0.5189, 0.0017], ["Si", 0.5243, 0.2254, 0.0023], ["Si", 0.7263, 0.0161, 0.9987], ["Si", 0.4653, 0.7679, 0.9985], ["Si", 0.7639, 0.4771, 0.9913], ["O", 0.4666, 0.1415, 0.521], ["O", 0.7127, 0.9822, 0.6541], ["O", 0.5835, 0.2526, 0.6687], ["Ta", 0.3511, 0.6667, 0.9082], ["O", 0.6453, 0.4198, 0.8622], ["O", 0.4629, 0.2696, 0.8789], ["O", 0.5009, 0.5589, 0.4507], ["Ta", 0.0417, 0.7964, 0.789], ["O", 0.7157, 0.5075, 0.9452], ["Ta", 0.8481, 0.9355, 0.6191], ["O", 0.7394, 0.3619, 0.4563], ["O", 0.2221, 0.0893, 0.7156], ["Ta", 0.3399, 0.913, 0.8253], ["Ta", 0.3036, 0.2677, 0.5186], ["O", 0.1217, 0.621, 0.9896], ["O", 0.9254, 0.7087, 0.7579], ["O", 0.9828, 0.311, 0.6093], ["Ta", 0.0394, 0.5809, 0.8722], ["O", 0.5177, 0.8777, 0.8185], ["Ta", 0.0039, 0.3657, 0.5602], ["O", 0.622, 0.1518, 0.4297], ["O", 0.4997, 0.0852, 0.6114], ["O", 0.8647, 0.7826, 0.5964], ["Ge", 0.3163, 0.9597, 0.7154], ["O", 0.5799, 0.3271, 0.784], ["Ta", 0.8083, 0.5104, 0.4875], ["O", 0.4587, 0.4206, 0.7209], ["O", 0.9669, 0.8004, 0.967], ["O", 0.8285, 0.042, 0.5781], ["O", 0.7401, 0.3995, 0.7223], ["O", 0.139, 0.707, 0.5217], ["O", 0.2924, 0.473, 0.9598], ["O", 0.7565, 0.7273, 0.9133], ["Ta", 0.1089, 0.4355, 0.7872], ["O", 0.2173, 0.8083, 0.81], ["O", 0.8646, 0.8587, 0.4303], ["O", 0.8487, 0.6093, 0.684], ["O", 0.2032, 0.5384, 0.7423], ["O", 0.743, 0.0562, 0.5022], ["O", 0.7404, 0.1912, 0.8474], ["O", 0.0186, 0.5445, 0.5723], ["O", 0.2281, 0.2873, 0.9027], ["O", 0.4456, 0.9826, 0.684], ["O", 0.1193, 0.7545, 0.6064], ["O", 0.005, 0.9624, 0.6436], ["O", 0.2088, 0.5824, 0.8885], ["Ta", 0.1278, 0.1008, 0.7676], ["Ta", 0.5911, 0.2674, 0.8386], ["O", 0.867, 0.3688, 0.988], ["O", 0.6232, 0.1218, 0.9866], ["O", 0.7425, 0.6431, 0.4491], ["O", 0.1756, 0.3647, 0.5345], ["O", 0.2387, 0.8399, 0.6883], ["Ge", 0.2745, 0.7767, 0.5089], ["O", 0.4678, 0.7106, 0.9526], ["O", 0.0315, 0.96, 0.9081], ["O", 0.0245, 0.229, 0.952], ["O", 0.2324, 0.7861, 0.9331], ["O", 0.6312, 0.8432, 0.7538], ["O", 0.5215, 0.9653, 0.462], ["O", 0.1429, 0.2783, 0.7659], ["Ta", 0.0558, 0.2965, 0.8986], ["Ta", 0.5695, 0.0811, 0.6628], ["O", 0.5429, 0.9396, 0.548], ["O", 0.9539, 0.4866, 0.4553], ["Ta", 0.994, 0.7072, 0.5556], ["O", 0.0894, 0.9235, 0.753], ["O", 0.9693, 0.1168, 0.7893], ["O", 0.2172, 0.0445, 0.9674], ["O", 0.8822, 0.6526, 0.5166], ["Ta", 0.3596, 0.5087, 0.759], ["O", 0.3787, 0.8904, 0.9943], ["O", 0.234, 0.0588, 0.8083], ["O", 0.2853, 0.96, 0.6113], ["O", 0.9823, 0.0345, 0.4653], ["O", 0.8543, 0.4067, 0.5308], ["O", 0.2966, 0.987, 0.878], ["O", 0.3768, 0.3795, 0.4249], ["O", 0.783, 0.9561, 0.9581], ["O", 0.2996, 0.9183, 0.5308], ["O", 0.306, 0.4277, 0.8034], ["Ta", 0.5868, 0.0045, 0.7762], ["O", 0.9912, 0.7319, 0.8898], ["O", 0.3899, 0.94, 0.7624], ["O", 0.4253, 0.3956, 0.5213], ["O", 0.2926, 0.7855, 0.4559], ["O", 0.7439, 0.0209, 0.7947], ["Ta", 0.3792, 0.364, 0.9188], ["O", 0.4583, 0.2834, 0.9617], ["Ta", 0.7109, 0.5662, 0.8872], ["Ta", 0.5997, 0.3142, 0.7255], ["O", 0.3826, 0.7659, 0.8657], ["O", 0.1301, 0.6247, 0.4274], ["O", 0.6497, 0.5475, 0.5218], ["O", 0.9904, 0.1893, 0.5339], ["O", 0.858, 0.546, 0.8628], ["O", 0.0742, 0.6155, 0.8143], ["O", 0.5964, 0.1232, 0.7302], ["Ta", 0.5898, 0.7178, 0.7921], ["O", 0.81, 0.96, 0.8776], ["O", 0.3979, 0.6794, 0.5257], ["O", 0.6333, 0.6678, 0.8453], ["O", 0.2789, 0.1586, 0.5618], ["O", 0.9727, 0.1749, 0.869], ["O", 0.2543, 0.2212, 0.4651], ["Ta", 0.9152, 0.0445, 0.5205], ["O", 0.4476, 0.5155, 0.9003], ["O", 0.6871, 0.6068, 0.7635], ["O", 0.0692, 0.3944, 0.8426], ["O", 0.9893, 0.9016, 0.5391], ["O", 0.434, 0.6558, 0.7766], ["O", 0.0066, 0.4528, 0.915], ["Ge", 0.5857, 0.0318, 0.5062], ["Ta", 0.8712, 0.852, 0.9194], ["Ta", 0.1915, 0.9454, 0.9208], ["O", 0.9551, 0.8964, 0.8219], ["Ta", 0.867, 0.0652, 0.8361], ["O", 0.5145, 0.1128, 0.8154], ["Ta", 0.3932, 0.0217, 0.5667], ["Ta", 0.1602, 0.8809, 0.6382], ["O", 0.966, 0.4552, 0.7572], ["Ta", 0.8398, 0.5647, 0.7346], ["Ta", 0.4911, 0.5477, 0.5065]]}, "structure_after_r2scan": {"lattice_angstrom": [[10.88, 0.0, 0.0], [0.0, 10.88, 0.0], [0.0, 0.0, 32.708]], "sites_fractional": [["Si", 0.9572, 0.9769, 0.4193], ["Si", 0.2808, 0.2678, 0.416], ["Si", 0.0271, 0.5267, 0.4131], ["Si", 0.2258, 0.7351, 0.4136], ["Si", 0.5427, 0.0284, 0.4163], ["Si", 0.7195, 0.2645, 0.418], ["Si", 0.4673, 0.489, 0.4063], ["Si", 0.7782, 0.7467, 0.4141], ["Si", 0.1265, 0.3691, 0.3771], ["Si", 0.3823, 0.1197, 0.3767], ["Si", 0.1159, 0.8847, 0.3777], ["Si", 0.3639, 0.6353, 0.3697], ["Si", 0.6198, 0.3845, 0.3704], ["Si", 0.8651, 0.1346, 0.3796], ["Si", 0.6333, 0.8706, 0.3768], ["Si", 0.8875, 0.6253, 0.3694], ["Si", 0.9977, 0.2473, 0.3349], ["Si", 0.2497, 0.0004, 0.3347], ["Si", 0.0066, 0.7573, 0.3311], ["Si", 0.2453, 0.4961, 0.3319], ["Si", 0.4984, 0.2486, 0.3319], ["Si", 0.7515, 0.0023, 0.3339], ["Si", 0.5031, 0.7551, 0.3327], ["Si", 0.7533, 0.5031, 0.3312], ["Si", 0.125, 0.125, 0.2911], ["Si", 0.375, 0.375, 0.2911], ["Si", 0.125, 0.625, 0.2911], ["Si", 0.375, 0.875, 0.2911], ["Si", 0.625, 0.125, 0.2911], ["Si", 0.875, 0.375, 0.2911], ["Si", 0.625, 0.625, 0.2911], ["Si", 0.875, 0.875, 0.2911], ["Si", 0.0, 0.0, 0.2495], ["Si", 0.25, 0.25, 0.2495], ["Si", 0.0, 0.5, 0.2495], ["Si", 0.25, 0.75, 0.2495], ["Si", 0.5, 0.0, 0.2495], ["Si", 0.75, 0.25, 0.2495], ["Si", 0.5, 0.5, 0.2495], ["Si", 0.75, 0.75, 0.2495], ["Si", 0.125, 0.375, 0.2079], ["Si", 0.375, 0.125, 0.2079], ["Si", 0.125, 0.875, 0.2079], ["Si", 0.375, 0.625, 0.2079], ["Si", 0.625, 0.375, 0.2079], ["Si", 0.875, 0.125, 0.2079], ["Si", 0.625, 0.875, 0.2079], ["Si", 0.875, 0.625, 0.2079], ["Si", 0.0, 0.25, 0.1663], ["Si", 0.25, 0.0, 0.1663], ["Si", 0.0, 0.75, 0.1663], ["Si", 0.25, 0.5, 0.1663], ["Si", 0.5, 0.25, 0.1663], ["Si", 0.75, 0.0, 0.1663], ["Si", 0.5, 0.75, 0.1663], ["Si", 0.75, 0.5, 0.1663], ["Si", 0.125, 0.125, 0.1247], ["Si", 0.375, 0.375, 0.1247], ["Si", 0.125, 0.625, 0.1247], ["Si", 0.375, 0.875, 0.1247], ["Si", 0.625, 0.125, 0.1247], ["Si", 0.875, 0.375, 0.1247], ["Si", 0.625, 0.625, 0.1247], ["Si", 0.875, 0.875, 0.1247], ["Si", 0.9985, 0.0006, 0.0828], ["Si", 0.2486, 0.2525, 0.0834], ["Si", 0.9988, 0.497, 0.0822], ["Si", 0.252, 0.7481, 0.0856], ["Si", 0.5056, 0.9934, 0.0839], ["Si", 0.7521, 0.2499, 0.0824], ["Si", 0.5012, 0.4988, 0.0822], ["Si", 0.7506, 0.747, 0.0814], ["Si", 0.1236, 0.3704, 0.0393], ["Si", 0.382, 0.1283, 0.0464], ["Si", 0.1268, 0.871, 0.0451], ["Si", 0.3714, 0.6242, 0.0428], ["Si", 0.6281, 0.3764, 0.0397], ["Si", 0.8733, 0.1211, 0.0393], ["Si", 0.6241, 0.867, 0.0384], ["Si", 0.8693, 0.6167, 0.0392], ["Si", 0.9754, 0.268, 0.9985], ["Si", 0.2754, 0.9842, 0.01], ["Si", 0.0235, 0.7241, 0.0055], ["Si", 0.2286, 0.5211, 0.0015], ["Si", 0.5254, 0.2229, 0.0036], ["Si", 0.7262, 0.016, 0.9989], ["Si", 0.4665, 0.7672, 0.9993], ["Si", 0.7653, 0.4741, 0.9932], ["O", 0.4726, 0.1433, 0.5202], ["O", 0.7204, 0.98, 0.6538], ["O", 0.5929, 0.2461, 0.6697], ["Ta", 0.3518, 0.6617, 0.9099], ["O", 0.6488, 0.4134, 0.8626], ["O", 0.4651, 0.2657, 0.8804], ["O", 0.5054, 0.5584, 0.4498], ["Ta", 0.0443, 0.7912, 0.7884], ["O", 0.7143, 0.5042, 0.9469], ["Ta", 0.8555, 0.9354, 0.618], ["O", 0.7428, 0.361, 0.4558], ["O", 0.2302, 0.0844, 0.7159], ["Ta", 0.3432, 0.907, 0.8264], ["Ta", 0.3099, 0.2677, 0.5168], ["O", 0.121, 0.6198, 0.9894], ["O", 0.9302, 0.7028, 0.7565], ["O", 0.9892, 0.3102, 0.6078], ["Ta", 0.0396, 0.5765, 0.8726], ["O", 0.5201, 0.8709, 0.8194], ["Ta", 0.0093, 0.3643, 0.5588], ["O", 0.6224, 0.1524, 0.4304], ["O", 0.5042, 0.0829, 0.612], ["O", 0.8717, 0.7807, 0.5963], ["Ge", 0.3227, 0.9533, 0.7153], ["O", 0.579, 0.3185, 0.7854], ["Ta", 0.8108, 0.5094, 0.4863], ["O", 0.4573, 0.4099, 0.7215], ["O", 0.9631, 0.7936, 0.9674], ["O", 0.8335, 0.0417, 0.5772], ["O", 0.7403, 0.3937, 0.7242], ["O", 0.1441, 0.7101, 0.5215], ["O", 0.296, 0.4838, 0.9583], ["O", 0.7567, 0.7235, 0.9136], ["Ta", 0.1105, 0.4301, 0.7878], ["O", 0.2197, 0.8042, 0.8099], ["O", 0.8668, 0.8598, 0.4305], ["O", 0.845, 0.5988, 0.6843], ["O", 0.2054, 0.5332, 0.7438], ["O", 0.7474, 0.0554, 0.5012], ["O", 0.7415, 0.1841, 0.8497], ["O", 0.0259, 0.5431, 0.5714], ["O", 0.2297, 0.2871, 0.9043], ["O", 0.4525, 0.9747, 0.684], ["O", 0.126, 0.7519, 0.6066], ["O", 0.0132, 0.9645, 0.6417], ["O", 0.2096, 0.5811, 0.8876], ["Ta", 0.1323, 0.0953, 0.7673], ["Ta", 0.5931, 0.2616, 0.8404], ["O", 0.8696, 0.3682, 0.9871], ["O", 0.6232, 0.1213, 0.9859], ["O", 0.7473, 0.6453, 0.4493], ["O", 0.1795, 0.3608, 0.5338], ["O", 0.2434, 0.8358, 0.6882], ["Ge", 0.2796, 0.7791, 0.5077], ["O", 0.47, 0.7082, 0.9532], ["O", 0.0315, 0.9547, 0.9092], ["O", 0.0253, 0.2257, 0.953], ["O", 0.2331, 0.782, 0.9344], ["O", 0.639, 0.8388, 0.7563], ["O", 0.5241, 0.9644, 0.4615], ["O", 0.147, 0.2745, 0.7661], ["Ta", 0.0576, 0.2925, 0.9001], ["Ta", 0.5757, 0.0753, 0.6627], ["O", 0.5475, 0.9425, 0.5474], ["O", 0.9578, 0.4867, 0.455], ["Ta", 0.9988, 0.7057, 0.555], ["O", 0.0926, 0.9191, 0.7527], ["O", 0.9745, 0.1118, 0.7898], ["O", 0.2189, 0.0424, 0.967], ["O", 0.8875, 0.6513, 0.5165], ["Ta", 0.3622, 0.5013, 0.7602], ["O", 0.3809, 0.8899, 0.9935], ["O", 0.2382, 0.0533, 0.8076], ["O", 0.2915, 0.9586, 0.6108], ["O", 0.9881, 0.0342, 0.4642], ["O", 0.8603, 0.4075, 0.5302], ["O", 0.2964, 0.9823, 0.8779], ["O", 0.3775, 0.381, 0.4248], ["O", 0.7828, 0.9561, 0.9577], ["O", 0.3039, 0.9208, 0.53], ["O", 0.3071, 0.4242, 0.8052], ["Ta", 0.5895, 0.9996, 0.7773], ["O", 0.9904, 0.7276, 0.8895], ["O", 0.3944, 0.9318, 0.7626], ["O", 0.4263, 0.3986, 0.5196], ["O", 0.2932, 0.7893, 0.4547], ["O", 0.7473, 0.0238, 0.7943], ["Ta", 0.3817, 0.3629, 0.9197], ["O", 0.4559, 0.2846, 0.9637], ["Ta", 0.7095, 0.5617, 0.8893], ["Ta", 0.5998, 0.3077, 0.7264], ["O", 0.3832, 0.7615, 0.8669], ["O", 0.1321, 0.6255, 0.4279], ["O", 0.6545, 0.5465, 0.5208], ["O", 0.9938, 0.1884, 0.533], ["O", 0.8564, 0.5411, 0.8649], ["O", 0.0729, 0.6106, 0.8145], ["O", 0.5936, 0.118, 0.7314], ["Ta", 0.592, 0.7117, 0.7934], ["O", 0.8126, 0.9522, 0.8762], ["O", 0.4022, 0.6825, 0.5243], ["O", 0.6326, 0.6609, 0.8463], ["O", 0.2872, 0.1605, 0.5613], ["O", 0.9754, 0.1701, 0.8697], ["O", 0.2575, 0.2197, 0.4639], ["Ta", 0.9196, 0.0436, 0.5189], ["O", 0.4527, 0.5125, 0.9], ["O", 0.6915, 0.6019, 0.7647], ["O", 0.0699, 0.3902, 0.8431], ["O", 0.9916, 0.9005, 0.5386], ["O", 0.4378, 0.6486, 0.7769], ["O", 0.0109, 0.4498, 0.9157], ["Ge", 0.5895, 0.0332, 0.505], ["Ta", 0.871, 0.8492, 0.9204], ["Ta", 0.1923, 0.9406, 0.9214], ["O", 0.9566, 0.8911, 0.8206], ["Ta", 0.8704, 0.0623, 0.8367], ["O", 0.5171, 0.1031, 0.8178], ["Ta", 0.3977, 0.0231, 0.5661], ["Ta", 0.1666, 0.8792, 0.6377], ["O", 0.9667, 0.4485, 0.7581], ["Ta", 0.841, 0.5581, 0.7352], ["Ta", 0.4959, 0.5498, 0.5056]]}, "definitions": "The barrier for holes is the channel's valence edge less the insulator's, and that for electrons is the insulator's conduction edge less the channel's. By our own rule, the glass's valence edge passes over one filled level for every 20 anions, which in oxides usually puts it 0.2 to 0.7 eV under the highest, and with nitrogen can put it further. Its conduction edge passes over up to as many empty levels that are spread over fewer than ten atoms.", "notes_on_the_results": {"why_null": "Most of this design's stacks have no gap, so charge can cross their interfaces and pin the line-up. The mean barriers are left null, as are those of each stack with no gap."}, "run_times": ["r²SCAN and HSE06 on the channel's crystal in our DFT code (8 atoms): 26 s on 16 vCPUs (Intel Xeon).", "melt, quench and vibrations of the glass with PET-MAD, 6 runs (100 atoms): 2,168 to 2,248 s each on 4 vCPUs (AMD EPYC).", "r²SCAN relaxation of the glass in our DFT code, 6 runs (100 atoms): 132 to 803 s each on 16 vCPUs (AMD EPYC, Intel Xeon).", "levels of the glass in our DFT code, once with HSE06 and twice with dielectric-dependent PBE0, 6 runs (100 atoms): 270 to 568 s each on 16 vCPUs (AMD EPYC, Intel Xeon).", "melt and quench of the insulator on the channel with PET-MAD, 10 runs (211 atoms): 641 to 1,062 s each on 16 vCPUs (AMD EPYC, Intel Xeon).", "r²SCAN relaxation of the stack in our DFT code, 10 runs (211 atoms): 128 to 222 s each on 16 vCPUs (AMD EPYC, Intel Xeon)."]}